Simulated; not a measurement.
{"property": "core-level binding energies and their shifts (XPS)", "surface": "bare GaN(10-10)", "species": "H2O (water), after a reaction on the surface. It is split into OH (bonded to the surface's Ga) and H (bonded to the surface's N). Within the adsorbate 1 O–H bond opened.", "structure_from": "r²SCAN+rVV10 in our DFT code relaxed it, after a search with a learned potential. That search was for the whole adsorbate and met this product on the way, so other products may lie lower, and the barrier to it wasn't calculated. In that functional it lies at -2.49 eV from the clean slab and the free adsorbate.", "series": ["Core levels of the products of the adsorption of the hydrides of C, N, O and F on bare GaN(10-10), changing the element", "Core levels of the products of the adsorption of water and the alcohols, ROH, on bare GaN(10-10), changing the group R", "Core levels of the products of the adsorption of OHx on bare GaN(10-10), changing the number of H", "Core levels of the products of the adsorption of oxidants on bare GaN(10-10), changing the oxidant", "Core levels of the products of the adsorption of H2O on the bare nonpolar faces of hexagonal semiconductors, changing the compound", "Core levels of the products of the adsorption of H2O on GaN(10-10), changing how the surface is ended"], "slab": "The slab was cut from the bulk crystal, with 4 bilayers and a bare, relaxed back. The lowest 2 are held. Here its cell has 48 Ga, 48 N, O and 2 H in all, on 0.99 nm², which makes 1.01 of the added species per nm².", "definition": "A binding energy is the energy that takes one electron out of that atom's core shell, with the other electrons relaxed and the nuclei held, as in the main line of an X-ray photoelectron spectrum (XPS). It counts from the clean face's vacuum level, with the substrate's own lines held where they are on the clean face, as spectra are aligned in practice. A measured spectrum counts from the sample's Fermi level, and so lies several eV lower, so it's the distances between the lines here, the substrate's included, that compare with one. A shift is this line less the other, so that a positive one is a higher binding energy. Its initial-state part is the change in the depth of the shell's Kohn–Sham level without a hole, and its final-state part is the rest, which is negative where the hole is better screened. Satellites, multiplets and vibrations are left out.", "method": "Plane-wave PAW DFT in VASP 6.6.1, in r²SCAN, HSE06 and PBEsol, all on that one structure, with a cutoff of 450 eV, real-space projectors, Gaussian smearing of 0.05 eV, the Γ point, and the Coulomb kernel cut off across the vacuum. The PAW files are Ga_d, N_GW, O and H. Each energy is the difference of two self-consistent total energies, with and without the hole (ΔSCF). The hole is spherical and has no spin, and the rest of the core is frozen. The runs have no spin. The electron leaves the slab. Our own classical correction turns the thin slab, with a hole in every cell, into a thick solid with one hole. It treats the hole as a charge in a layered dielectric (after Komsa and Pasquarello, Phys. Rev. Lett. 110, 095505, 2013), whose permittivity is the slab's own answer to a field in r²SCAN. With a hole the bands' fillings are held, with few or no empty bands, so VASP's warnings of too few bands and of their order are expected. The energy is minimised until a step gains under 3 meV, or for at most 16 steps (twice, if those still gain over 30), in PBEsol from the ground state's orbitals, and then in each other functional from the last one's. That aims at the state which grows out of the ground state, though where the hole pulls an empty level down, electrons can drift into it. Charges are Bader's, from critic2, and count the hole's own. They're only a rough guide to a shift, since a hole makes its atom's basin swell, and the border between two atoms of one element moves easily. So a species' gain of Bader electrons overstates what the hole draws from the slab, most of all where its atom is bonded to the surface. A bond here is a distance within about 0.4 Å of the sum of two covalent radii.", "scale": "The calculation gives only differences, so each functional is made to match one measured line of each element, which no shift depends on: O 1s at 539.9 eV in H2O gas (as given by Ozaki et al., 2016); Ga 2p3/2 at 1116.4 eV from the Fermi level in gallium (as given by the X-Ray Data Booklet), with HSE06 made to match r²SCAN on GaMe3 gas instead; N 1s at 405.52 eV in NH3 gas (as given by Jana and Herbert, 2023). ", "known_errors": "Our lab check was on OH, water and small molecules on oxides, half of them on TiO₂. r²SCAN missed 14 measured shifts between two lines of one element in one sample by 0.30 eV on average, or 11% of their mean size (HSE06 by 0.31 eV and PBEsol by 0.29 eV), and by 1.1 at most, and had the right sign in 14 of the 14 of 0.2 eV or more. It missed 4 distances between lines of unlike elements by 0.34 eV on average, or 0.16% (HSE06 by 0.26 eV and PBEsol by 0.53 eV), and by 0.5 at most. That met our own marks. It had no case like this one, with such a species on this sort of substrate, so these values' errors may be larger. The scale of Ga is set in a metallic crystal, and carries over to other materials less well. On such scales r²SCAN's binding energies of gases were off from measurements by -0.1 to +0.1 eV for Sn, -1.2 to -0.3 eV for Ti, -1.1 to -0.3 eV for Cr, +0.3 to +0.4 eV for Fe and +0.2 to +0.9 eV for Co (at most 0.3%), and no other element was tested. A distance between such a line and another element's has that error too, and shifts between like compounds should be surer. On the molecules by which we chose the PAW files, r²SCAN's shifts differed on average from those of all-electron PySCF, whose whole core relaxes, by 0.03 eV for O (2%; 8 molecules; 0.05 eV in the final-state part alone), 0.04 eV for Ga (2%; 4 molecules; 0.29 eV in the final-state part alone) and 0.04 eV for N (1%; 8 molecules; 0.02 eV in the final-state part alone). In tests on a few insulators and semiconductors, a line moved by 0.03 eV on average and 0.16 at most with the holes twice as far apart, at the same coverage (21 holes, in PBEsol); by 0.03 eV on average and 0.10 at most with a thicker slab (9 holes, in PBEsol); by 0.01 eV on average and 0.08 at most with a finer k-mesh (15 holes, in PBEsol); by 0.03 eV on average and 0.13 at most with a cutoff of 600 eV and exact projectors (9 holes, in r²SCAN). Between our thin slabs of one compound, the distance of the substrate's own lines from each other varies by up to about 0.4 eV (0.7 in SrTiO₃). No shift of a surface species from a free molecule was checked against measurements, and such a one also has the error of the face's vacuum level. The lines are for this coverage, and include the field of the species in the other cells. In three PBEsol tests outside metals, a quarter of the coverage moved a line by 0.14 to 0.37 eV, or 14 to 27% of the species' change to the vacuum level. A line also depends on its structure: bonds 0.02 Å shorter moved one molecule's Hf 4f by 0.22 eV.", "substrate": {"about": "Its own lines are of a hole on one atom near the clean slab's middle, which is only 5 Å under its outermost atoms, moved by their initial-state shifts to the mean of that element's atoms there.", "binding_energy_eV": {"Ga 2p3/2": {"r²SCAN": 1121.56, "HSE06": 1121.52, "PBEsol": 1121.49}, "N 1s": {"r²SCAN": 401.79, "HSE06": 401.79, "PBEsol": 402.08}}, "electronic_permittivity_in_the_slab's_middle_in_r²SCAN": 5.9, "change_of_the_vacuum_level_from_the_clean_face's_in_r²SCAN_eV": 0.3}, "lines": [{"line": "O 1s", "atom": "O1", "which_is": "O in OH, bonded to H, and to Ga of the surface", "atoms_like_it_with_itself": 1, "bond_lengths_ang": {"H": [0.96], "surface Ga": [1.8]}, "height_over_the_clean_face's_outermost_heavy_atom_ang": 1.8, "binding_energy_eV": {"r²SCAN": 535.53, "HSE06": 535.44, "PBEsol": 535.61}, "shifts": [{"from": "free H2O's O bonded to 2 H", "eV": {"r²SCAN": -4.37, "HSE06": -4.46, "PBEsol": -4.29}, "initial-state_part_in_r²SCAN_eV": -1.12, "final-state_part_in_r²SCAN_eV": -3.25}], "in_r²SCAN": {"bader_charge_without_and_with_the_hole_e": [-1.29, -0.79], "species'_gain_of_bader_electrons_with_the_hole": 0.29, "correction_for_the_hole's_images_already_included_eV": 3.36}}, {"line": "Ga 2p3/2", "atom": "Ga2", "which_is": "surface Ga bonded to 3 N, and to O of the species", "atoms_like_it_with_itself": 1, "bond_lengths_ang": {"N": [1.95, 1.95, 1.95], "species O": [1.8]}, "height_over_the_clean_face's_outermost_heavy_atom_ang": 0.1, "binding_energy_eV": {"r²SCAN": 1121.71, "HSE06": 1121.7, "PBEsol": 1121.63}, "shifts": [{"from": "the substrate's own line", "eV": {"r²SCAN": 0.15, "HSE06": 0.19, "PBEsol": 0.14}, "initial-state_part_in_r²SCAN_eV": -0.31, "final-state_part_in_r²SCAN_eV": 0.46}], "in_r²SCAN": {"bader_charge_without_and_with_the_hole_e": [1.71, 2.06], "correction_for_the_hole's_images_already_included_eV": 3.07}}, {"line": "N 1s", "atom": "N3", "which_is": "surface N bonded to H and 3 Ga", "atoms_like_it_with_itself": 1, "bond_lengths_ang": {"H": [1.02], "Ga": [1.94, 1.94, 1.95]}, "height_over_the_clean_face's_outermost_heavy_atom_ang": 0.0, "binding_energy_eV": {"r²SCAN": 402.7, "HSE06": 402.69, "PBEsol": 402.9}, "shifts": [{"from": "the substrate's own line", "eV": {"r²SCAN": 0.91, "HSE06": 0.9, "PBEsol": 0.82}, "initial-state_part_in_r²SCAN_eV": 0.13, "final-state_part_in_r²SCAN_eV": 0.78}], "in_r²SCAN": {"bader_charge_without_and_with_the_hole_e": [-1.5, -1.31], "correction_for_the_hole's_images_already_included_eV": 3.03}}], "agreement_of_the_functionals": {"shifts_whose_sign_they_agree_on": 3, "shifts_whose_sign_they_disagree_on": 0, "their_mean_span": "0.11 eV, or 6% of the shifts' mean size"}, "clean_face's_top_atoms'_binding_energies_in_r²SCAN_eV": ["N bonded to 3 Ga, 0.0 Å deep: 400.98", "Ga bonded to 3 N, 0.3 Å deep: 1122.21", "Ga bonded to 4 N, 0.8 Å deep: 1121.22", "N bonded to 4 Ga, 0.9 Å deep: 402.21"], "structure": {"about": "In Å, with z along the outward normal. The atoms with lines are numbered, and the rest of the species and the slab's nearest atoms follow.", "cell_ang": [[10.845, 0.0, 0.0], [-4.937, 9.095, 0.0], [0.0, 0.0, 22.0]], "atoms": ["O1 0.00 0.00 0.00", "Ga2 -0.20 0.38 -1.75", "N3 -1.14 2.09 -1.83", "H 0.46 -0.84 0.11", "H -1.27 2.33 -0.85", "Ga -2.87 1.88 -2.67", "Ga -0.02 3.43 -2.67", "N -1.30 -0.91 -2.72", "N 1.47 0.59 -2.72", "N 1.31 -2.42 -1.82", "N -2.53 1.37 -4.54", "N 0.23 2.87 -4.54", "Ga -0.39 -2.63 -2.62", "Ga 2.42 -1.10 -2.62", "N 1.18 -5.49 -2.70", "N 3.96 -3.97 -2.70", "N 1.64 3.62 -1.81", "N -3.93 0.60 -1.81", "Ga 2.49 2.04 -2.06", "Ga -3.06 -0.98 -2.06", "Ga -1.60 -0.34 -4.57", "Ga 1.16 1.16 -4.57", "Ga 2.16 -3.98 -2.09"]}, "run_times": ["the ground state of a slab in VASP, in PBEsol and then r²SCAN and then HSE06, with its answer to a field (99 atoms): 1,799 s on 16 vCPUs (Intel Xeon).", "a core hole of a slab in VASP, in PBEsol and then r²SCAN and then HSE06, 3 runs (99 atoms): 826 to 1,115 s each on 16 vCPUs (AMD EPYC, Intel Xeon)."]}